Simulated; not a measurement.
{"formula": "AgAuSe", "space_group": "Cc", "property": "electric field gradients and quadrupole couplings", "method": {"name": "r²SCAN+rVV10", "program": "dft", "known_error": "These runs use's own PAW data, which differ from the ground state's."}, "notes": ["The gradients are for atoms at rest. Vzz is the tensor's principal value of largest size. A coupling is the size of eQVzz/h, for the isotope's tabulated quadrupole moment Q (Stone, IAEA, INDC(NDS)-0833, 2021).", "Spin–orbit coupling is left out, which can move the gradients at and beside Au. In our tests it moved some heavy elements' by next to nothing, and Bi's in Bi₂Se₃ by over half.", "The remaining notes are on the crystal's structure and ground state.", "r²SCAN+rVV10 puts Cu's and Ag's filled d levels too high, so such a compound's gap is typically 0.6 to 1.1 eV too narrow, and can close."], "values": {"sites": {"Ag": {"Vzz_1e21_V_per_m2": -10.3, "asymmetry": 0.58}, "Au": {"Vzz_1e21_V_per_m2": -41.3, "asymmetry": 0.14, "Vzz_axis": "towards a neighbouring Se", "isotope": "197Au", "quadrupole_coupling_size_MHz": 546, "highest_NQR_line_MHz": 274}, "Se": {"Vzz_1e21_V_per_m2": -11.8, "asymmetry": 0.29}}}, "structure": {"cell": {"a": 8.427, "b": 5.039, "c": 7.043, "beta": 97.39}, "sites": [["Ag", "4a", 0, 0.2031, 0], ["Au", "4a", 0.198, 0.4975, 0.285], ["Se", "4a", 0.2122, 0.1683, 0.5394]], "relaxed_in": "r²SCAN+rVV10", "starting_structure": "a calculated one from the Alexandria database"}, "ground_state": {"method": "r²SCAN+rVV10", "program": "dft", "energy_above_hull_meV_per_atom": 78, "magnetic_order": "none"}, "notes_on_the_results": {"notes": ["Among the atoms of Au, Vzz lies along 2 different directions.", "By Löwdin's projections in the DFT code, Au's d orbitals hold 9.70 electrons, and dxy + dx²−y² − (dxz + dyz)/2 − dz² is +0.22, with z along the axis of Vzz. These counts move charge from anions to cations, so they compare only between sites with like neighbours, and to about 0.03 electron. A positive imbalance makes Vzz more positive, but uneven p orbitals, which aren't counted, often outweigh it.", "The gradient at Au is less sure than the known error says. Those of linear gold(I) were 11 to 38% too small, and those of square-planar gold(III) up to 1.9 mm/s off, most of all where the measured one is near zero.", "The remaining notes are on the crystal's structure and ground state.", "Another structure of this formula, one from Alexandria in space group C2/m, lies 57 meV per atom below the crystal."]}, "run_times": {"this_property": ["r²SCAN+rVV10 single point with electric field gradients (6 atoms, 288 k-points): 45 s on 4 vCPUs (Intel Xeon).", "r²SCAN+rVV10 single point (6 atoms, 288 k-points): 34 s on 4 vCPUs (AMD EPYC).", "Together these used 5.3 vCPU-minutes."]}}